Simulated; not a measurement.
{"material": "amorphous Zr₀.₇B₀.₃O₁.₃₅N₀.₃₄ on 4H-SiC", "family": "amorphous insulators on GaN and silicon carbide", "design": {"channel": "4H-SiC", "host": "Zr", "guest": "B", "share": 0.3, "nitrogen": 0.2}, "what": "one periodic stack of amorphous Zr₀.₇B₀.₃O₁.₃₅N₀.₃₄ and 4H-SiC(0001), with two interfaces", "formula": "Zr28B12C120H24N16O62Si120", "method": "Quenched from the melt with the learned potential PET-MAD, and partly relaxed in r²SCAN with the channel's inner planes held. The barriers use this stack's line-up, HSE06 edges for the channel, and dielectric-dependent PBE0 edges for the vibrating glass. The channel is two mirrored halves, whose backs are capped with hydrogen and face each other across a gap.", "check_against_measurements": {"summary": "Barriers for holes were compared with 18 photoemission values from three groups, mostly of simple oxides on GaN. A change of insulator within one group's values was 0.63 eV off, against 1.03 eV for predicting no change, but among the metal oxides alone it was hardly better than predicting no change. Barriers for electrons failed the same check (1.6 eV off, no better than no change), and oxynitrides, the interface's own dipole and the other properties are unchecked.", "properties": {"barrier for holes": {"bar": "missed, with an error in a change of 0.63 eV, where 0.5 was allowed and predicting no change gives 1.03", "least_change_taken_as_resolved": "0.65 eV"}}, "failed": {"barrier for electrons": "an error in a change of 1.63 eV, against a bar of 0.50 and 1.60 for predicting no change"}}, "known_limit": "Against 12 measured cases on GaN and SiC, ten of this method's conduction edges were within about 0.8 eV, as often high as low. MgO's was about 3 eV too low, and that of an oxide of Al and Ti 1.5 eV too high. So a change in the barrier for electrons between insulators was no better than predicting none.", "caveats": ["By our own rule, a cell is partly crystallised if its cations' strongest Bragg peak is over half a perfect crystal's. Glassy ones have 0.15 to 0.4 of it, and some lie between.", "The hybrid's gaps of these glasses can miss those of real films by about 2 eV either way. Silica's is 9.9 eV against a measured 8.9 (Afanas'ev and Stesmans, 2000), and MgO's barriers on GaN are 2.3 eV for holes and 0.1 for electrons, against a measured 1.2 and 2.8 (Supardan and colleagues, 2019)."], "quench_ps": 13.8, "partly_crystallised": false, "strongest_bragg_peak_of_the_cations": 0.327, "barriers_ev": {"electrons": 0.445, "holes": 1.074}, "r2scan_gap_at_one_k_point_ev": 2.466, "largest_force_left_ev_angstrom": 0.068, "structure_from_learned_potential": {"lattice_angstrom": [[9.228, 5.328, 0.0], [-9.228, 5.328, 0.0], [0.0, 0.0, 44.815]], "sites_fractional": [["Si", 0.9992, 0.504, 0.6117], ["Si", 0.1625, 0.8365, 0.6117], ["Si", 0.0063, 0.0041, 0.6114], ["Si", 0.1682, 0.3368, 0.6117], ["Si", 0.3318, 0.6699, 0.6115], ["Si", 0.3369, 0.1723, 0.6126], ["Si", 0.496, 0.5038, 0.6112], ["Si", 0.6708, 0.8342, 0.6131], ["Si", 0.5027, 0.0109, 0.6123], ["Si", 0.6694, 0.338, 0.6104], ["Si", 0.8289, 0.6696, 0.6093], ["Si", 0.8292, 0.1711, 0.612], ["C", 0.1664, 0.671, 0.5978], ["C", 0.3335, 0.0033, 0.5984], ["C", 0.1705, 0.1711, 0.5975], ["C", 0.3314, 0.504, 0.5969], ["C", 0.5031, 0.8397, 0.6001], ["C", 0.5019, 0.3382, 0.5982], ["C", 0.6634, 0.6686, 0.5965], ["C", 0.8362, 0.0046, 0.5991], ["C", 0.6662, 0.1713, 0.5963], ["C", 0.8338, 0.5046, 0.5972], ["C", 0.9973, 0.8351, 0.5968], ["C", 0.9995, 0.3362, 0.5985], ["Si", 0.1666, 0.6673, 0.5555], ["Si", 0.3335, 0.0007, 0.5558], ["Si", 0.1674, 0.1674, 0.5554], ["Si", 0.3328, 0.5006, 0.5552], ["Si", 0.5008, 0.8347, 0.5562], ["Si", 0.5001, 0.3339, 0.5555], ["Si", 0.6658, 0.6671, 0.5549], ["Si", 0.8339, 0.0007, 0.556], ["Si", 0.6664, 0.1671, 0.5548], ["Si", 0.8334, 0.5006, 0.555], ["Si", 0.9995, 0.8337, 0.5549], ["Si", 1.0, 0.3337, 0.5558], ["C", 0.1667, 0.5, 0.5414], ["C", 0.3333, 0.8333, 0.5414], ["C", 0.1667, 1.0, 0.5414], ["C", 0.3333, 0.3333, 0.5414], ["C", 0.5, 0.6667, 0.5414], ["C", 0.5, 0.1667, 0.5414], ["C", 0.6667, 0.5, 0.5414], ["C", 0.8333, 0.8333, 0.5414], ["C", 0.6667, 1.0, 0.5414], ["C", 0.8333, 0.3333, 0.5414], ["C", 0.0, 0.6667, 0.5414], ["C", 0.0, 0.1667, 0.5414], ["Si", 0.1667, 0.5, 0.4991], ["Si", 0.3333, 0.8333, 0.4991], ["Si", 0.1667, 1.0, 0.4991], ["Si", 0.3333, 0.3333, 0.4991], ["Si", 0.5, 0.6667, 0.4991], ["Si", 0.5, 0.1667, 0.4991], ["Si", 0.6667, 0.5, 0.4991], ["Si", 0.8333, 0.8333, 0.4991], ["Si", 0.6667, 1.0, 0.4991], ["Si", 0.8333, 0.3333, 0.4991], ["Si", 0.0, 0.6667, 0.4991], ["Si", 0.0, 0.1667, 0.4991], ["C", 0.1667, 0.6667, 0.4851], ["C", 0.3333, 0.0, 0.4851], ["C", 0.1667, 0.1667, 0.4851], ["C", 0.3333, 0.5, 0.4851], ["C", 0.5, 0.8333, 0.4851], ["C", 0.5, 0.3333, 0.4851], ["C", 0.6667, 0.6667, 0.4851], ["C", 0.8333, 0.0, 0.4851], ["C", 0.6667, 0.1667, 0.4851], ["C", 0.8333, 0.5, 0.4851], ["C", 0.0, 0.8333, 0.4851], ["C", 0.0, 0.3333, 0.4851], ["Si", 0.1667, 0.6667, 0.4429], ["Si", 0.3333, 0.0, 0.4429], ["Si", 0.1667, 0.1667, 0.4429], ["Si", 0.3333, 0.5, 0.4429], ["Si", 0.5, 0.8333, 0.4429], ["Si", 0.5, 0.3333, 0.4429], ["Si", 0.6667, 0.6667, 0.4429], ["Si", 0.8333, 0.0, 0.4429], ["Si", 0.6667, 0.1667, 0.4429], ["Si", 0.8333, 0.5, 0.4429], ["Si", 0.0, 0.8333, 0.4429], ["Si", 0.0, 0.3333, 0.4429], ["C", 1.0, 0.5, 0.429], ["C", 0.1667, 0.8333, 0.429], ["C", 0.0, 0.0, 0.429], ["C", 0.1667, 0.3333, 0.429], ["C", 0.3333, 0.6667, 0.429], ["C", 0.3333, 0.1667, 0.429], ["C", 0.5, 0.5, 0.429], ["C", 0.6667, 0.8333, 0.429], ["C", 0.5, 1.0, 0.429], ["C", 0.6667, 0.3333, 0.429], ["C", 0.8333, 0.6667, 0.429], ["C", 0.8333, 0.1667, 0.429], ["Si", 1.0, 0.5, 0.3868], ["Si", 0.1667, 0.8333, 0.3868], ["Si", 0.0, 0.0, 0.3868], ["Si", 0.1667, 0.3333, 0.3868], ["Si", 0.3333, 0.6667, 0.3868], ["Si", 0.3333, 0.1667, 0.3868], ["Si", 0.5, 0.5, 0.3868], ["Si", 0.6667, 0.8333, 0.3868], ["Si", 0.5, 1.0, 0.3868], ["Si", 0.6667, 0.3333, 0.3868], ["Si", 0.8333, 0.6667, 0.3868], ["Si", 0.8333, 0.1667, 0.3868], ["C", 0.1667, 0.6667, 0.3727], ["C", 0.3333, 0.0, 0.3727], ["C", 0.1667, 0.1667, 0.3727], ["C", 0.3333, 0.5, 0.3727], ["C", 0.5, 0.8333, 0.3727], ["C", 0.5, 0.3333, 0.3727], ["C", 0.6667, 0.6667, 0.3727], ["C", 0.8333, 0.0, 0.3727], ["C", 0.6667, 0.1667, 0.3727], ["C", 0.8333, 0.5, 0.3727], ["C", 0.0, 0.8333, 0.3727], ["C", 0.0, 0.3333, 0.3727], ["H", 0.1667, 0.6667, 0.3488], ["H", 0.3333, 0.0, 0.3488], ["H", 0.1667, 0.1667, 0.3488], ["H", 0.3333, 0.5, 0.3488], ["H", 0.5, 0.8333, 0.3488], ["H", 0.5, 0.3333, 0.3488], ["H", 0.6667, 0.6667, 0.3488], ["H", 0.8333, 0.0, 0.3488], ["H", 0.6667, 0.1667, 0.3488], ["H", 0.8333, 0.5, 0.3488], ["H", 0.0, 0.8333, 0.3488], ["H", 0.0, 0.3333, 0.3488], ["Si", 0.9976, 0.4982, 0.9985], ["Si", 0.1713, 0.8353, 0.9998], ["Si", 0.0038, 0.9996, 0.9991], ["Si", 0.1721, 0.3333, 0.9975], ["Si", 0.3316, 0.6623, 0.9994], ["Si", 0.3371, 0.1691, 0.9997], ["Si", 0.4988, 0.5032, 0.0002], ["Si", 0.6671, 0.8316, 0.0011], ["Si", 0.5022, 0.9953, 0.0022], ["Si", 0.6653, 0.3391, 0.0005], ["Si", 0.8372, 0.6697, 0.9997], ["Si", 0.8318, 0.1658, 0.9996], ["C", 0.1654, 0.6654, 0.0131], ["C", 0.3365, 0.0018, 0.014], ["C", 0.1687, 0.1669, 0.0129], ["C", 0.3322, 0.4986, 0.015], ["C", 0.4991, 0.8285, 0.015], ["C", 0.4995, 0.3359, 0.0141], ["C", 0.6692, 0.6663, 0.0141], ["C", 0.8357, 0.0009, 0.0134], ["C", 0.667, 0.1695, 0.0138], ["C", 0.8347, 0.5015, 0.0139], ["C", 0.0034, 0.8341, 0.0137], ["C", 0.0018, 0.3325, 0.0118], ["Si", 0.1662, 0.6661, 0.0557], ["Si", 0.3335, 0.0003, 0.0562], ["Si", 0.1671, 0.1672, 0.0556], ["Si", 0.3328, 0.4996, 0.0563], ["Si", 0.4994, 0.8317, 0.0566], ["Si", 0.4996, 0.3338, 0.0563], ["Si", 0.6669, 0.6664, 0.0562], ["Si", 0.8342, 0.0005, 0.0559], ["Si", 0.667, 0.1676, 0.0562], ["Si", 0.8339, 0.5005, 0.0561], ["Si", 0.0005, 0.8334, 0.056], ["Si", 0.0009, 0.3335, 0.0552], ["C", 0.1667, 0.5, 0.0701], ["C", 0.3333, 0.8333, 0.0701], ["C", 0.1667, 1.0, 0.0701], ["C", 0.3333, 0.3333, 0.0701], ["C", 0.5, 0.6667, 0.0701], ["C", 0.5, 0.1667, 0.0701], ["C", 0.6667, 0.5, 0.0701], ["C", 0.8333, 0.8333, 0.0701], ["C", 0.6667, 1.0, 0.0701], ["C", 0.8333, 0.3333, 0.0701], ["C", 0.0, 0.6667, 0.0701], ["C", 0.0, 0.1667, 0.0701], ["Si", 0.1667, 0.5, 0.1124], ["Si", 0.3333, 0.8333, 0.1124], ["Si", 0.1667, 1.0, 0.1124], ["Si", 0.3333, 0.3333, 0.1124], ["Si", 0.5, 0.6667, 0.1124], ["Si", 0.5, 0.1667, 0.1124], ["Si", 0.6667, 0.5, 0.1124], ["Si", 0.8333, 0.8333, 0.1124], ["Si", 0.6667, 1.0, 0.1124], ["Si", 0.8333, 0.3333, 0.1124], ["Si", 0.0, 0.6667, 0.1124], ["Si", 0.0, 0.1667, 0.1124], ["C", 0.1667, 0.6667, 0.1264], ["C", 0.3333, 0.0, 0.1264], ["C", 0.1667, 0.1667, 0.1264], ["C", 0.3333, 0.5, 0.1264], ["C", 0.5, 0.8333, 0.1264], ["C", 0.5, 0.3333, 0.1264], ["C", 0.6667, 0.6667, 0.1264], ["C", 0.8333, 0.0, 0.1264], ["C", 0.6667, 0.1667, 0.1264], ["C", 0.8333, 0.5, 0.1264], ["C", 0.0, 0.8333, 0.1264], ["C", 0.0, 0.3333, 0.1264], ["Si", 0.1667, 0.6667, 0.1686], ["Si", 0.3333, 0.0, 0.1686], ["Si", 0.1667, 0.1667, 0.1686], ["Si", 0.3333, 0.5, 0.1686], ["Si", 0.5, 0.8333, 0.1686], ["Si", 0.5, 0.3333, 0.1686], ["Si", 0.6667, 0.6667, 0.1686], ["Si", 0.8333, 0.0, 0.1686], ["Si", 0.6667, 0.1667, 0.1686], ["Si", 0.8333, 0.5, 0.1686], ["Si", 0.0, 0.8333, 0.1686], ["Si", 0.0, 0.3333, 0.1686], ["C", 1.0, 0.5, 0.1825], ["C", 0.1667, 0.8333, 0.1825], ["C", 0.0, 0.0, 0.1825], ["C", 0.1667, 0.3333, 0.1825], ["C", 0.3333, 0.6667, 0.1825], ["C", 0.3333, 0.1667, 0.1825], ["C", 0.5, 0.5, 0.1825], ["C", 0.6667, 0.8333, 0.1825], ["C", 0.5, 1.0, 0.1825], ["C", 0.6667, 0.3333, 0.1825], ["C", 0.8333, 0.6667, 0.1825], ["C", 0.8333, 0.1667, 0.1825], ["Si", 1.0, 0.5, 0.2247], ["Si", 0.1667, 0.8333, 0.2247], ["Si", 0.0, 0.0, 0.2247], ["Si", 0.1667, 0.3333, 0.2247], ["Si", 0.3333, 0.6667, 0.2247], ["Si", 0.3333, 0.1667, 0.2247], ["Si", 0.5, 0.5, 0.2247], ["Si", 0.6667, 0.8333, 0.2247], ["Si", 0.5, 1.0, 0.2247], ["Si", 0.6667, 0.3333, 0.2247], ["Si", 0.8333, 0.6667, 0.2247], ["Si", 0.8333, 0.1667, 0.2247], ["C", 0.1667, 0.6667, 0.2388], ["C", 0.3333, 0.0, 0.2388], ["C", 0.1667, 0.1667, 0.2388], ["C", 0.3333, 0.5, 0.2388], ["C", 0.5, 0.8333, 0.2388], ["C", 0.5, 0.3333, 0.2388], ["C", 0.6667, 0.6667, 0.2388], ["C", 0.8333, 0.0, 0.2388], ["C", 0.6667, 0.1667, 0.2388], ["C", 0.8333, 0.5, 0.2388], ["C", 0.0, 0.8333, 0.2388], ["C", 0.0, 0.3333, 0.2388], ["H", 0.1667, 0.6667, 0.2627], ["H", 0.3333, 0.0, 0.2627], ["H", 0.1667, 0.1667, 0.2627], ["H", 0.3333, 0.5, 0.2627], ["H", 0.5, 0.8333, 0.2627], ["H", 0.5, 0.3333, 0.2627], ["H", 0.6667, 0.6667, 0.2627], ["H", 0.8333, 0.0, 0.2627], ["H", 0.6667, 0.1667, 0.2627], ["H", 0.8333, 0.5, 0.2627], ["H", 0.0, 0.8333, 0.2627], ["H", 0.0, 0.3333, 0.2627], ["O", 0.1811, 0.3364, 0.648], ["N", 0.4686, 0.4126, 0.755], ["O", 0.7156, 0.2982, 0.8566], ["Zr", 0.4337, 0.8241, 0.8304], ["O", 0.098, 0.2162, 0.8922], ["Zr", 0.3355, 0.4738, 0.7814], ["O", 0.8367, 0.6743, 0.9628], ["O", 0.7647, 0.455, 0.9068], ["B", 0.731, 0.2613, 0.7167], ["O", 0.1559, 0.2681, 0.8162], ["O", 0.2179, 0.047, 0.8481], ["O", 0.8096, 0.162, 0.9626], ["B", 0.337, 0.5029, 0.9585], ["O", 0.0506, 0.4586, 0.8361], ["B", 0.113, 0.9438, 0.6631], ["O", 0.3839, 0.8512, 0.7875], ["B", 0.4108, 0.3581, 0.7257], ["N", 0.1472, 0.3433, 0.764], ["Zr", 0.6177, 0.4279, 0.8651], ["O", 0.7184, 0.3843, 0.7244], ["Zr", 0.9397, 0.1298, 0.7424], ["O", 0.4488, 0.6653, 0.7589], ["O", 0.0152, 0.9955, 0.963], ["O", 0.487, 0.5113, 0.6473], ["O", 0.9641, 0.904, 0.8762], ["N", 0.3165, 0.6283, 0.9612], ["O", 0.8145, 0.2239, 0.7306], ["Zr", 0.359, 0.7789, 0.7362], ["O", 0.1765, 0.0097, 0.6902], ["O", 0.6687, 0.8381, 0.9648], ["O", 0.4768, 0.3771, 0.9062], ["N", 0.0261, 0.0049, 0.6503], ["O", 0.3217, 0.6651, 0.6485], ["O", 0.3064, 0.8517, 0.6968], ["Zr", 0.6707, 0.4596, 0.7657], ["B", 0.849, 0.5929, 0.8221], ["Zr", 0.1614, 0.6562, 0.9346], ["O", 0.6124, 0.0494, 0.8204], ["N", 0.4829, 0.5142, 0.9613], ["O", 0.963, 0.6288, 0.6993], ["B", 0.6743, 0.1854, 0.659], ["O", 0.189, 0.8406, 0.9631], ["Zr", 0.0633, 0.0976, 0.8486], ["N", 0.2218, 0.0409, 0.9114], ["O", 0.8371, 0.0546, 0.8532], ["O", 0.8014, 0.66, 0.6469], ["Zr", 0.7392, 0.8174, 0.8715], ["Zr", 0.0368, 0.8794, 0.7818], ["O", 0.3505, 0.1697, 0.9626], ["B", 0.0791, 0.2711, 0.7917], ["Zr", 0.7742, 0.5174, 0.6843], ["Zr", 0.7654, 0.9976, 0.8081], ["O", 0.8064, 0.9498, 0.7119], ["N", 0.1493, 0.8438, 0.6496], ["B", 0.9564, 0.1734, 0.9024], ["B", 0.1818, 0.5792, 0.8337], ["O", 0.616, 0.8088, 0.8305], ["N", 0.4228, 0.9827, 0.8584], ["Zr", 0.9735, 0.8752, 0.9252], ["Zr", 0.86, 0.0305, 0.6716], ["O", 0.5226, 0.7855, 0.708], ["Zr", 0.6704, 0.7691, 0.7361], ["Zr", 0.2188, 0.2263, 0.68], ["O", 0.3456, 0.1807, 0.6493], ["Zr", 0.143, 0.667, 0.6767], ["Zr", 0.2753, 0.2489, 0.9252], ["Zr", 0.7847, 0.3068, 0.9334], ["N", 0.6871, 0.8178, 0.6517], ["O", 0.3937, 0.2347, 0.7118], ["O", 0.2475, 0.6011, 0.7058], ["N", 0.8798, 0.252, 0.8973], ["O", 0.7156, 0.4927, 0.8098], ["O", 0.6205, 0.6103, 0.8624], ["N", 0.253, 0.9879, 0.7932], ["O", 0.6472, 0.1918, 0.6909], ["O", 0.1802, 0.7892, 0.7579], ["B", 0.7171, 0.7109, 0.6639], ["O", 0.9825, 0.4922, 0.9614], ["O", 0.6156, 0.8915, 0.8917], ["O", 0.6653, 0.362, 0.9637], ["O", 0.7364, 0.9391, 0.765], ["O", 0.3172, 0.8388, 0.9112], ["O", 0.5062, 0.9783, 0.966], ["O", 0.947, 0.9558, 0.8138], ["O", 0.1022, 0.5268, 0.9007], ["O", 0.6848, 0.3291, 0.6478], ["O", 0.3555, 0.4227, 0.7061], ["O", 0.4578, 0.3027, 0.838], ["Zr", 0.6699, 0.971, 0.9345], ["O", 0.7513, 0.7357, 0.9139], ["Zr", 0.9378, 0.4538, 0.8721], ["Zr", 0.2011, 0.8865, 0.877], ["N", 0.6766, 0.6441, 0.693], ["O", 0.5253, 0.058, 0.6493], ["O", 0.77, 0.669, 0.756], ["O", 0.9948, 0.5143, 0.6479], ["N", 0.212, 0.3522, 0.9589], ["Zr", 0.6642, 0.1009, 0.8707], ["B", 0.272, 0.8782, 0.78], ["B", 0.5109, 0.1168, 0.7578], ["O", 0.2127, 0.7098, 0.8472], ["O", 0.0413, 0.7417, 0.9092], ["O", 0.2994, 0.5885, 0.8181], ["O", 0.5581, 0.2125, 0.7788], ["N", 0.4684, 0.0244, 0.7357], ["N", 0.5987, 0.1227, 0.9167], ["Zr", 0.3834, 0.0201, 0.9351], ["O", 0.0229, 0.0055, 0.7519], ["N", 0.7961, 0.1625, 0.6501], ["Zr", 0.4007, 0.0589, 0.6914], ["O", 0.8835, 0.039, 0.9168], ["Zr", 0.4217, 0.1153, 0.8234], ["Zr", 0.432, 0.6128, 0.6809], ["Zr", 0.6565, 0.5386, 0.9356], ["O", 0.9295, 0.1894, 0.7901], ["O", 0.8588, 0.5811, 0.8527], ["O", 0.0333, 0.1852, 0.6997], ["O", 0.9574, 0.6926, 0.8057]]}, "structure_after_r2scan": {"lattice_angstrom": [[9.228, 5.328, 0.0], [-9.228, 5.328, 0.0], [0.0, 0.0, 44.815]], "sites_fractional": [["Si", 0.9978, 0.5014, 0.6117], ["Si", 0.1614, 0.8341, 0.6117], ["Si", 0.0051, 0.0015, 0.6114], ["Si", 0.1677, 0.3349, 0.6118], ["Si", 0.3305, 0.6674, 0.6114], ["Si", 0.3358, 0.1699, 0.6124], ["Si", 0.4953, 0.5012, 0.6111], ["Si", 0.6691, 0.8305, 0.6133], ["Si", 0.5012, 0.0079, 0.6121], ["Si", 0.6682, 0.3351, 0.6104], ["Si", 0.8276, 0.6663, 0.6094], ["Si", 0.8279, 0.1681, 0.6121], ["C", 0.1652, 0.6686, 0.5978], ["C", 0.3323, 0.001, 0.5983], ["C", 0.1692, 0.169, 0.5975], ["C", 0.3306, 0.502, 0.5969], ["C", 0.502, 0.8372, 0.6002], ["C", 0.501, 0.3359, 0.5981], ["C", 0.6628, 0.666, 0.5964], ["C", 0.835, 0.0019, 0.5992], ["C", 0.6653, 0.1688, 0.5963], ["C", 0.8326, 0.502, 0.5972], ["C", 0.9959, 0.8325, 0.5968], ["C", 0.9986, 0.3339, 0.5987], ["Si", 0.1664, 0.6669, 0.5555], ["Si", 0.3333, 0.0002, 0.5558], ["Si", 0.1673, 0.1671, 0.5555], ["Si", 0.3326, 0.5002, 0.5552], ["Si", 0.5007, 0.8342, 0.5563], ["Si", 0.5, 0.3336, 0.5556], ["Si", 0.6657, 0.6667, 0.5549], ["Si", 0.8338, 0.0003, 0.5561], ["Si", 0.6663, 0.1668, 0.5549], ["Si", 0.8331, 0.5002, 0.555], ["Si", 0.9992, 0.8332, 0.555], ["Si", 0.9998, 0.3333, 0.5559], ["C", 0.1667, 0.5, 0.5414], ["C", 0.3333, 0.8333, 0.5414], ["C", 0.1667, 1.0, 0.5414], ["C", 0.3333, 0.3333, 0.5414], ["C", 0.5, 0.6667, 0.5414], ["C", 0.5, 0.1667, 0.5414], ["C", 0.6667, 0.5, 0.5414], ["C", 0.8333, 0.8333, 0.5414], ["C", 0.6667, 1.0, 0.5414], ["C", 0.8333, 0.3333, 0.5414], ["C", 0.0, 0.6667, 0.5414], ["C", 0.0, 0.1667, 0.5414], ["Si", 0.1667, 0.5, 0.4991], ["Si", 0.3333, 0.8333, 0.4991], ["Si", 0.1667, 1.0, 0.4991], ["Si", 0.3333, 0.3333, 0.4991], ["Si", 0.5, 0.6667, 0.4991], ["Si", 0.5, 0.1667, 0.4991], ["Si", 0.6667, 0.5, 0.4991], ["Si", 0.8333, 0.8333, 0.4991], ["Si", 0.6667, 1.0, 0.4991], ["Si", 0.8333, 0.3333, 0.4991], ["Si", 0.0, 0.6667, 0.4991], ["Si", 0.0, 0.1667, 0.4991], ["C", 0.1667, 0.6667, 0.4851], ["C", 0.3333, 0.0, 0.4851], ["C", 0.1667, 0.1667, 0.4851], ["C", 0.3333, 0.5, 0.4851], ["C", 0.5, 0.8333, 0.4851], ["C", 0.5, 0.3333, 0.4851], ["C", 0.6667, 0.6667, 0.4851], ["C", 0.8333, 0.0, 0.4851], ["C", 0.6667, 0.1667, 0.4851], ["C", 0.8333, 0.5, 0.4851], ["C", 0.0, 0.8333, 0.4851], ["C", 0.0, 0.3333, 0.4851], ["Si", 0.1667, 0.6667, 0.4429], ["Si", 0.3333, 0.0, 0.4429], ["Si", 0.1667, 0.1667, 0.4429], ["Si", 0.3333, 0.5, 0.4429], ["Si", 0.5, 0.8333, 0.4429], ["Si", 0.5, 0.3333, 0.4429], ["Si", 0.6667, 0.6667, 0.4429], ["Si", 0.8333, 0.0, 0.4429], ["Si", 0.6667, 0.1667, 0.4429], ["Si", 0.8333, 0.5, 0.4429], ["Si", 0.0, 0.8333, 0.4429], ["Si", 0.0, 0.3333, 0.4429], ["C", 1.0, 0.5, 0.429], ["C", 0.1667, 0.8333, 0.429], ["C", 0.0, 0.0, 0.429], ["C", 0.1667, 0.3333, 0.429], ["C", 0.3333, 0.6667, 0.429], ["C", 0.3333, 0.1667, 0.429], ["C", 0.5, 0.5, 0.429], ["C", 0.6667, 0.8333, 0.429], ["C", 0.5, 1.0, 0.429], ["C", 0.6667, 0.3333, 0.429], ["C", 0.8333, 0.6667, 0.429], ["C", 0.8333, 0.1667, 0.429], ["Si", 1.0, 0.5, 0.3868], ["Si", 0.1667, 0.8333, 0.3868], ["Si", 0.0, 0.0, 0.3868], ["Si", 0.1667, 0.3333, 0.3868], ["Si", 0.3333, 0.6667, 0.3868], ["Si", 0.3333, 0.1667, 0.3868], ["Si", 0.5, 0.5, 0.3868], ["Si", 0.6667, 0.8333, 0.3868], ["Si", 0.5, 1.0, 0.3868], ["Si", 0.6667, 0.3333, 0.3868], ["Si", 0.8333, 0.6667, 0.3868], ["Si", 0.8333, 0.1667, 0.3868], ["C", 0.1667, 0.6667, 0.3727], ["C", 0.3333, 0.0, 0.3727], ["C", 0.1667, 0.1667, 0.3727], ["C", 0.3333, 0.5, 0.3727], ["C", 0.5, 0.8333, 0.3727], ["C", 0.5, 0.3333, 0.3727], ["C", 0.6667, 0.6667, 0.3727], ["C", 0.8333, 0.0, 0.3727], ["C", 0.6667, 0.1667, 0.3727], ["C", 0.8333, 0.5, 0.3727], ["C", 0.0, 0.8333, 0.3727], ["C", 0.0, 0.3333, 0.3727], ["H", 0.1667, 0.6667, 0.3488], ["H", 0.3333, 0.0, 0.3488], ["H", 0.1667, 0.1667, 0.3488], ["H", 0.3333, 0.5, 0.3488], ["H", 0.5, 0.8333, 0.3488], ["H", 0.5, 0.3333, 0.3488], ["H", 0.6667, 0.6667, 0.3488], ["H", 0.8333, 0.0, 0.3488], ["H", 0.6667, 0.1667, 0.3488], ["H", 0.8333, 0.5, 0.3488], ["H", 0.0, 0.8333, 0.3488], ["H", 0.0, 0.3333, 0.3488], ["Si", 0.9966, 0.4965, 0.9988], ["Si", 0.17, 0.8327, 0.9998], ["Si", 0.0038, 0.9981, 0.9992], ["Si", 0.1713, 0.3312, 0.9975], ["Si", 0.3316, 0.6607, 0.9995], ["Si", 0.3366, 0.1669, 0.9995], ["Si", 0.4994, 0.5023, 0.0004], ["Si", 0.667, 0.8308, 0.0013], ["Si", 0.5017, 0.9938, 0.002], ["Si", 0.6655, 0.3372, 0.0005], ["Si", 0.8366, 0.6682, 0.9998], ["Si", 0.8312, 0.1642, 0.9996], ["C", 0.1652, 0.6638, 0.0132], ["C", 0.3358, 0.9999, 0.0139], ["C", 0.1687, 0.1654, 0.013], ["C", 0.3321, 0.4972, 0.015], ["C", 0.4991, 0.8276, 0.015], ["C", 0.4994, 0.3342, 0.0139], ["C", 0.6693, 0.6657, 0.0142], ["C", 0.8358, 0.0001, 0.0134], ["C", 0.6665, 0.1679, 0.0137], ["C", 0.8341, 0.5002, 0.014], ["C", 0.0028, 0.8325, 0.0137], ["C", 0.0013, 0.331, 0.0118], ["Si", 0.1662, 0.6658, 0.0557], ["Si", 0.3334, 0.0, 0.0561], ["Si", 0.1671, 0.1669, 0.0556], ["Si", 0.3329, 0.4993, 0.0563], ["Si", 0.4992, 0.8314, 0.0565], ["Si", 0.4995, 0.3335, 0.0561], ["Si", 0.6669, 0.6662, 0.0562], ["Si", 0.8342, 0.0004, 0.0559], ["Si", 0.6667, 0.1673, 0.0561], ["Si", 0.8337, 0.5003, 0.0561], ["Si", 0.0004, 0.8329, 0.0559], ["Si", 0.0008, 0.333, 0.0552], ["C", 0.1667, 0.5, 0.0701], ["C", 0.3333, 0.8333, 0.0701], ["C", 0.1667, 1.0, 0.0701], ["C", 0.3333, 0.3333, 0.0701], ["C", 0.5, 0.6667, 0.0701], ["C", 0.5, 0.1667, 0.0701], ["C", 0.6667, 0.5, 0.0701], ["C", 0.8333, 0.8333, 0.0701], ["C", 0.6667, 1.0, 0.0701], ["C", 0.8333, 0.3333, 0.0701], ["C", 0.0, 0.6667, 0.0701], ["C", 0.0, 0.1667, 0.0701], ["Si", 0.1667, 0.5, 0.1124], ["Si", 0.3333, 0.8333, 0.1124], ["Si", 0.1667, 1.0, 0.1124], ["Si", 0.3333, 0.3333, 0.1124], ["Si", 0.5, 0.6667, 0.1124], ["Si", 0.5, 0.1667, 0.1124], ["Si", 0.6667, 0.5, 0.1124], ["Si", 0.8333, 0.8333, 0.1124], ["Si", 0.6667, 1.0, 0.1124], ["Si", 0.8333, 0.3333, 0.1124], ["Si", 0.0, 0.6667, 0.1124], ["Si", 0.0, 0.1667, 0.1124], ["C", 0.1667, 0.6667, 0.1264], ["C", 0.3333, 0.0, 0.1264], ["C", 0.1667, 0.1667, 0.1264], ["C", 0.3333, 0.5, 0.1264], ["C", 0.5, 0.8333, 0.1264], ["C", 0.5, 0.3333, 0.1264], ["C", 0.6667, 0.6667, 0.1264], ["C", 0.8333, 0.0, 0.1264], ["C", 0.6667, 0.1667, 0.1264], ["C", 0.8333, 0.5, 0.1264], ["C", 0.0, 0.8333, 0.1264], ["C", 0.0, 0.3333, 0.1264], ["Si", 0.1667, 0.6667, 0.1686], ["Si", 0.3333, 0.0, 0.1686], ["Si", 0.1667, 0.1667, 0.1686], ["Si", 0.3333, 0.5, 0.1686], ["Si", 0.5, 0.8333, 0.1686], ["Si", 0.5, 0.3333, 0.1686], ["Si", 0.6667, 0.6667, 0.1686], ["Si", 0.8333, 0.0, 0.1686], ["Si", 0.6667, 0.1667, 0.1686], ["Si", 0.8333, 0.5, 0.1686], ["Si", 0.0, 0.8333, 0.1686], ["Si", 0.0, 0.3333, 0.1686], ["C", 1.0, 0.5, 0.1825], ["C", 0.1667, 0.8333, 0.1825], ["C", 0.0, 0.0, 0.1825], ["C", 0.1667, 0.3333, 0.1825], ["C", 0.3333, 0.6667, 0.1825], ["C", 0.3333, 0.1667, 0.1825], ["C", 0.5, 0.5, 0.1825], ["C", 0.6667, 0.8333, 0.1825], ["C", 0.5, 1.0, 0.1825], ["C", 0.6667, 0.3333, 0.1825], ["C", 0.8333, 0.6667, 0.1825], ["C", 0.8333, 0.1667, 0.1825], ["Si", 1.0, 0.5, 0.2247], ["Si", 0.1667, 0.8333, 0.2247], ["Si", 0.0, 0.0, 0.2247], ["Si", 0.1667, 0.3333, 0.2247], ["Si", 0.3333, 0.6667, 0.2247], ["Si", 0.3333, 0.1667, 0.2247], ["Si", 0.5, 0.5, 0.2247], ["Si", 0.6667, 0.8333, 0.2247], ["Si", 0.5, 1.0, 0.2247], ["Si", 0.6667, 0.3333, 0.2247], ["Si", 0.8333, 0.6667, 0.2247], ["Si", 0.8333, 0.1667, 0.2247], ["C", 0.1667, 0.6667, 0.2388], ["C", 0.3333, 0.0, 0.2388], ["C", 0.1667, 0.1667, 0.2388], ["C", 0.3333, 0.5, 0.2388], ["C", 0.5, 0.8333, 0.2388], ["C", 0.5, 0.3333, 0.2388], ["C", 0.6667, 0.6667, 0.2388], ["C", 0.8333, 0.0, 0.2388], ["C", 0.6667, 0.1667, 0.2388], ["C", 0.8333, 0.5, 0.2388], ["C", 0.0, 0.8333, 0.2388], ["C", 0.0, 0.3333, 0.2388], ["H", 0.1667, 0.6667, 0.2627], ["H", 0.3333, 0.0, 0.2627], ["H", 0.1667, 0.1667, 0.2627], ["H", 0.3333, 0.5, 0.2627], ["H", 0.5, 0.8333, 0.2627], ["H", 0.5, 0.3333, 0.2627], ["H", 0.6667, 0.6667, 0.2627], ["H", 0.8333, 0.0, 0.2627], ["H", 0.6667, 0.1667, 0.2627], ["H", 0.8333, 0.5, 0.2627], ["H", 0.0, 0.8333, 0.2627], ["H", 0.0, 0.3333, 0.2627], ["O", 0.1798, 0.3335, 0.6482], ["N", 0.4704, 0.4073, 0.7541], ["O", 0.7113, 0.2857, 0.8564], ["Zr", 0.4276, 0.811, 0.8293], ["O", 0.0933, 0.2053, 0.8913], ["Zr", 0.3317, 0.4618, 0.7806], ["O", 0.8349, 0.6715, 0.9628], ["O", 0.76, 0.4462, 0.9064], ["B", 0.7284, 0.253, 0.7169], ["O", 0.1544, 0.2517, 0.8157], ["O", 0.2104, 0.0317, 0.8479], ["O", 0.8095, 0.1597, 0.9625], ["B", 0.338, 0.4996, 0.9585], ["O", 0.0489, 0.4425, 0.8358], ["B", 0.11, 0.9387, 0.663], ["O", 0.3784, 0.8401, 0.7866], ["B", 0.4109, 0.353, 0.7251], ["N", 0.1436, 0.3266, 0.7636], ["Zr", 0.6123, 0.414, 0.8651], ["O", 0.721, 0.3781, 0.7249], ["Zr", 0.9361, 0.1182, 0.7425], ["O", 0.4433, 0.6549, 0.7583], ["O", 0.0165, 0.9931, 0.9631], ["O", 0.4862, 0.5078, 0.6471], ["O", 0.9593, 0.8921, 0.8764], ["N", 0.3133, 0.6218, 0.9615], ["O", 0.8085, 0.2103, 0.7306], ["Zr", 0.3571, 0.7732, 0.7359], ["O", 0.1741, 0.0043, 0.6901], ["O", 0.6688, 0.8361, 0.965], ["O", 0.4722, 0.3687, 0.9067], ["N", 0.0239, 0.001, 0.6504], ["O", 0.3191, 0.6617, 0.6484], ["O", 0.3045, 0.8451, 0.6965], ["Zr", 0.6706, 0.451, 0.7658], ["B", 0.842, 0.5743, 0.8214], ["Zr", 0.1578, 0.6497, 0.935], ["O", 0.6075, 0.0348, 0.8203], ["N", 0.485, 0.5148, 0.9616], ["O", 0.9613, 0.6243, 0.6994], ["B", 0.6719, 0.1803, 0.659], ["O", 0.1855, 0.8344, 0.9632], ["Zr", 0.0577, 0.0833, 0.8484], ["N", 0.2182, 0.0321, 0.9114], ["O", 0.8333, 0.0414, 0.8527], ["O", 0.7986, 0.6534, 0.6469], ["Zr", 0.7363, 0.8065, 0.8719], ["Zr", 0.0216, 0.8569, 0.7809], ["O", 0.3491, 0.1651, 0.9624], ["B", 0.0765, 0.2546, 0.7915], ["Zr", 0.7734, 0.5102, 0.684], ["Zr", 0.7596, 0.982, 0.808], ["O", 0.8019, 0.9391, 0.7116], ["N", 0.1474, 0.8398, 0.6496], ["B", 0.9525, 0.1619, 0.9022], ["B", 0.179, 0.5644, 0.8333], ["O", 0.6091, 0.7946, 0.8306], ["N", 0.4154, 0.9684, 0.8577], ["Zr", 0.9688, 0.866, 0.9263], ["Zr", 0.8559, 0.0232, 0.6719], ["O", 0.5194, 0.7768, 0.7077], ["Zr", 0.666, 0.7569, 0.7358], ["Zr", 0.2159, 0.2208, 0.6799], ["O", 0.342, 0.1755, 0.6491], ["Zr", 0.1401, 0.6616, 0.6767], ["Zr", 0.2707, 0.2417, 0.925], ["Zr", 0.784, 0.3022, 0.9329], ["N", 0.6845, 0.8123, 0.6518], ["O", 0.3931, 0.2297, 0.711], ["O", 0.2436, 0.5942, 0.7055], ["N", 0.873, 0.2373, 0.897], ["O", 0.7036, 0.4786, 0.8104], ["O", 0.6218, 0.5989, 0.8629], ["N", 0.2392, 0.9679, 0.7935], ["O", 0.645, 0.187, 0.6909], ["O", 0.1742, 0.776, 0.757], ["B", 0.7127, 0.7035, 0.6638], ["O", 0.9806, 0.4896, 0.9618], ["O", 0.6166, 0.8854, 0.8924], ["O", 0.6663, 0.359, 0.9636], ["O", 0.7291, 0.9249, 0.7649], ["O", 0.3144, 0.8318, 0.9115], ["O", 0.5053, 0.9753, 0.9658], ["O", 0.9386, 0.935, 0.8138], ["O", 0.0903, 0.5155, 0.9017], ["O", 0.6833, 0.3242, 0.6477], ["O", 0.3543, 0.4175, 0.7058], ["O", 0.4494, 0.2865, 0.8389], ["Zr", 0.6702, 0.9678, 0.935], ["O", 0.7475, 0.7284, 0.9143], ["Zr", 0.9351, 0.4389, 0.8713], ["Zr", 0.1964, 0.8759, 0.8777], ["N", 0.675, 0.6362, 0.6929], ["O", 0.5226, 0.0538, 0.6492], ["O", 0.7705, 0.6624, 0.7568], ["O", 0.9909, 0.5098, 0.648], ["N", 0.2147, 0.348, 0.959], ["Zr", 0.6578, 0.0879, 0.8703], ["B", 0.2628, 0.8632, 0.7797], ["B", 0.5039, 0.1071, 0.7575], ["O", 0.2094, 0.6934, 0.8474], ["O", 0.0375, 0.7344, 0.9097], ["O", 0.2963, 0.5755, 0.8173], ["O", 0.5484, 0.2006, 0.7789], ["N", 0.4642, 0.0173, 0.7349], ["N", 0.5954, 0.1181, 0.9163], ["Zr", 0.3817, 0.0151, 0.9351], ["O", 0.0158, 0.9917, 0.752], ["N", 0.7918, 0.1547, 0.6502], ["Zr", 0.3969, 0.0522, 0.6907], ["O", 0.8834, 0.0301, 0.9173], ["Zr", 0.4094, 0.0999, 0.8229], ["Zr", 0.4277, 0.6065, 0.6804], ["Zr", 0.6538, 0.5308, 0.9358], ["O", 0.9268, 0.1732, 0.7901], ["O", 0.8579, 0.5666, 0.8517], ["O", 0.0305, 0.1767, 0.6998], ["O", 0.949, 0.6649, 0.8033]]}, "definitions": "The barrier for holes is the channel's valence edge less the insulator's, and that for electrons is the insulator's conduction edge less the channel's. By our own rule, the glass's valence edge passes over one filled level for every 20 anions, which in oxides usually puts it 0.2 to 0.7 eV under the highest, and with nitrogen can put it further. Its conduction edge passes over up to as many empty levels that are spread over fewer than ten atoms.", "run_times": ["r²SCAN and HSE06 on the channel's crystal (8 atoms): 8 s on 16 vCPUs (Intel Xeon).", "melt, quench and vibrations of the glass with PET-MAD, 6 runs (107 atoms): 848 to 1,834 s each on 4 vCPUs (AMD EPYC, Intel Xeon).", "r²SCAN relaxation of the glass in the DFT code, 6 runs (107 atoms): 286 to 743 s each on 16 vCPUs (Intel Xeon).", "levels of the glass in the DFT code, once with HSE06 and twice with dielectric-dependent PBE0, 6 runs (107 atoms): 267 to 460 s each on 16 vCPUs (Intel Xeon).", "melt and quench of the insulator on the channel with PET-MAD, 10 runs (286 atoms): 586 to 2,228 s each on 16 vCPUs (AMD EPYC, Intel Xeon).", "r²SCAN relaxation of the stack in the DFT code, 10 runs (382 atoms): 258 to 573 s each on 16 vCPUs (Intel Xeon)."]}